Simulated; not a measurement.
{"film": "amorphous In–Zn oxide (In:Zn = 1:3)", "defect": "an oxygen vacancy", "method": "Plane-wave PAW DFT in VASP 6.6.1, with the potentials In_d, Ga_d_GW, Zn, O and H, at 450 eV, in a periodic amorphous cell of about 72 metal atoms, made self-consistent at the one k-point (¼, ¼, ¼). Each run begins with a rough one in PBEsol, which in a charged cell gives a BRMIX warning, as it starts from neutral atoms. Every run is a single point at a structure that r²SCAN relaxed in our DFT code, in a cell that a learned potential had quenched. A defect's structure is a minimum from a search about one site. It needn't be the lowest there, nor its charge the stable one. The cell has one defect for about 100 O, and a uniform background cancels any charge. Its O are matched to the perfect film's by the least movement, which also names any vacant site, and a distance from the defect is from the nearest of that site and its H. r²SCAN and LAK are meta-GGAs, and HSE06 is a screened hybrid. A quadrupole coupling, as NMR sees it, is C_Q = eQV_zz/h, where V_zz is the largest principal value in size of the electric field gradient at the nucleus, with the atoms at rest and no spin. η is that tensor's asymmetry, from 0 to 1, and near 1 the sign of C_Q means little. Q is 2.85783 for ²H, −25.58 for ¹⁷O, 772 for ¹¹⁵In, 107 for ⁷¹Ga and 122 for ⁶⁷Zn, in mb (Pyykkö, Mol. Phys. 116, 1328, 2018), the last good to 8%. The cores are frozen, so their polarisation is left out. The atoms described are any H, any hydroxyl's O, the nearest metal to any H on metal and, where electrons are trapped, the nearby metal or pair of metals whose spheres gain most s electrons in r²SCAN. Beside an H, those must also match the metals that hold the electrons in our DFT code. If that leaves no O or no metal, the most changed one is added, which is that within 4 Å whose 1s level the defect moves most, up or down. In, Ga and Zn count as bonded to O within 2.65, 2.35 and 2.5 Å, and to H within 2.45, 2.2 and 2.25, and H to O within 1.3.", "film's_making": "The film is modelled by 7 cubic, periodic and stoichiometric cells of 153 atoms, with no surface and no hydrogen of their own. A learned potential cooled each from a melt, at 30 K/ps from 1,900 to 700 K, at no pressure. Most compositions were cooled more slowly, but those like this one then tend to crystallise. 3 more of this film's cells were dropped for beginning to crystallise. r²SCAN relaxed the cells to zero pressure, though a cube keeps a shear stress of about 1 GPa, and aged them: it put a vacancy (neutral, and +2) or a proton at each O, or a hydride beside each metal atom, relaxed, undid that and relaxed again, and kept any form that was over 0.04 eV lower with no O–O or metal–metal bond. A wider search can still find lower ones. A sputtered or ALD film isn't made so, and its structure may differ.", "known_errors": "Against PySCF's r²SCAN with all electrons in 11 small molecules, the gradients at In, Ga and Zn were on average 10 to 12% too small with the usual potentials, and 2 to 4% with semicore ones, which free the next s and p shells. With either they were about 4% too small at O, and 3% too large at H. In four cells of amorphous InGaZnO₄, semicore potentials raised In's by 10%, Ga's by 9% and Zn's by 4%. No value here is corrected for that. In five defects' cells with the usual potentials, a cutoff of 600 eV or four k-points moved an element's in r²SCAN by under 1% on average. No larger cell was tried, and no second code has repeated a film.", "lab_check": "Against seven measured couplings of Zn, Ga and O in crystalline oxides and hydroxides, r²SCAN's median miss was 20%, which misses our bar of 15%, LAK's 20% and HSE06's 18%. r²SCAN's were 20 to 26% too small at three Ga, 43% at the one Zn, and up to 17% too large at three O. With semicore potentials, which we tried afterwards, its median miss was 18%. We found none at In or H, or in a film.", "series": "Quadrupole couplings: oxygen vacancies in amorphous In–Zn oxide (In:Zn = 1:3)", "cell": {"name": "cell 5, site 112, from a later search", "atoms_with_no_defect": "In18 Zn54 O81", "side_Å": 12.4, "film's_density_g/cm³": 6.03}, "charge": "+2", "metals_about_the_vacant_site_in_the_perfect_film": "Zn4", "atoms_within_4_Å_of_the_defect_or_described_below,_by_their_numbers_in_this_cell,_xyz_in_Å": "the vacant site: 0.00 0.00 0.00; Zn 41: 1.55 0.23 1.16; Zn 22: -0.63 1.92 0.38; O 105: 1.25 1.77 0.06; O 120: 0.96 -1.60 1.13; O 127: -1.71 1.20 -1.20; Zn 21: -0.42 0.45 -2.37; Zn 30: 1.11 -2.61 -0.65; Zn 20: -0.65 -2.51 1.39; O 116: -1.35 1.58 2.24; O 93: 2.47 -1.45 -1.42; Zn 34: 2.21 1.83 -1.67; O 131: -1.10 -3.15 -0.46; O 86: 1.32 0.72 -3.02; O 99: -1.19 -1.23 -2.93; O 94: 1.54 0.31 3.14; Zn 54: -2.38 -2.23 -1.61; In 5: -2.80 0.08 2.42; O 78: -2.21 -1.86 2.35; Zn 27: -3.62 0.68 -0.77; O 79: 3.59 0.18 1.33; O 112: -1.73 3.53 0.19; Zn 68: 1.79 -1.83 3.00", "about_this_form": ["The perfect film here is a lower form of the cell, to which the search for this defect led."], "nuclei": [{"nucleus": "¹⁷O of atom 127", "is": "the most changed O within 4 Å", "neighbours_(and_how_many_O_each_metal_has)": "Zn at 1.90 Å (3 O), Zn at 2.01 Å (4 O), Zn at 2.02 Å (4 O), Zn at 2.04 Å (4 O)", "from_the_defect_Å": 2.41, "in_the_perfect_film": "Zn at 1.92 Å (4 O), Zn at 1.94 Å (4 O), Zn at 1.96 Å (4 O), Zn at 2.25 Å (5 O)", "moved_from_there_Å": 0.25, "in_the_perfect_film_in_r²SCAN": {"C_Q_MHz": 3.14, "η": 0.63}, "C_Q_MHz": {"r²SCAN": -2.52, "LAK": -2.4, "HSE06": -2.61}, "η": {"r²SCAN": 0.57, "LAK": 0.64, "HSE06": 0.56}}, {"nucleus": "⁶⁷Zn of atom 21", "is": "the most changed metal within 4 Å", "neighbours": "O at 1.88, 1.90 and 1.93 Å; nearest metal Zn at 2.95 Å", "from_the_defect_Å": 2.45, "in_the_perfect_film": "O at 1.96, 1.96, 1.97 and 2.04 Å; nearest metal Zn at 2.86 Å", "moved_from_there_Å": 0.45, "in_the_perfect_film_in_r²SCAN": {"C_Q_MHz": 17.6, "η": 0.72}, "C_Q_MHz": {"r²SCAN": 51.9, "LAK": 53.0, "HSE06": 52.7}, "η": {"r²SCAN": 0.33, "LAK": 0.32, "HSE06": 0.36}}], "other_atoms_within_4_Å": {"columns": "the atom (and its neighbours), its distance from the defect in Å, C_Q in MHz in the perfect film in r²SCAN, the same here in r²SCAN, LAK and HSE06, and η here in r²SCAN", "rows": ["Zn 41 (4 O) 1.95 -25.9 20.3 20.6 -21.3 0.99", "Zn 22 (4 O, was 5 O) 2.05 -28.6 -19.9 -20.3 -20.9 0.75", "O 105 (Zn3, was Zn4) 2.17 -2.29 3.58 3.37 3.73 0.81", "O 120 (Zn4, was Zn5) 2.19 1.97 2.67 2.45 2.81 0.63", "Zn 30 (5 O) 2.90 16.2 12.4 12.8 12.6 0.20", "Zn 20 (4 O) 2.94 14.3 19.6 20.1 20.1 0.93", "O 116 (In2Zn2) 3.06 2.21 -1.21 -1.09 -1.33 0.67", "O 93 (In2Zn) 3.20 5.46 5.11 4.74 5.39 0.79", "Zn 34 (4 O) 3.33 -17.7 -6.3 -6.4 -6.7 0.85", "O 131 (InZn4) 3.37 1.38 1.27 1.18 1.34 0.33", "O 86 (InZn3) 3.37 3.11 -2.93 -2.80 -2.99 0.81", "O 99 (Zn4) 3.40 2.26 1.84 1.73 1.91 0.32", "O 94 (InZn3) 3.51 2.29 -2.44 -2.29 -2.61 0.55", "Zn 54 (4 O) 3.64 -18.4 -19.0 -19.3 -20.2 0.71", "In 5 (4 O) 3.70 -199 -239 -235 -253 0.61", "O 78 (InZn3) 3.73 1.73 2.56 2.39 2.69 0.90", "Zn 27 (4 O) 3.76 11.4 -12.2 -12.3 -12.9 0.21", "O 79 (In2Zn2) 3.83 -2.60 -3.43 -3.26 -3.61 0.61", "O 112 (InZn3) 3.93 -1.36 -1.40 -1.36 -1.53 0.67", "Zn 68 (4 O, was 5 O) 3.95 4.4 14.5 14.9 14.8 0.52"]}, "run_times": ["r²SCAN ground state, with core levels and field gradients, in VASP, 2 runs (152 to 153 atoms): 422 to 463 s each on 16 vCPUs (AMD EPYC).", "LAK ground state, with core levels and field gradients, in VASP (152 atoms): 490 s on 16 vCPUs (AMD EPYC).", "HSE06 ground state, with core levels and field gradients, in VASP (152 atoms): 2,242 s on 16 vCPUs (AMD EPYC)."]}